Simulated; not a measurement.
{"formula": "Zr5NbPd4", "space_group": "P4/mmm", "property": "magnetic moments under pressure", "method": {"name": "r²SCAN, from cells of slightly less and more volume with the shape and atoms relaxed, at 0 K", "program": "dft", "known_error": "In our tests of r²SCAN on three strongly magnetic metals, the net moment's fall with pressure was within 12% of the measured one in two of them, but three times too small in YFe₂, and in 29 crystals whose d ln m/d ln V was 1 or more, another meta-GGA found no magnetic order in half, and typically differed by a factor of two in the rest."}, "caution": "The crystal's structure or ground state is in some doubt; see the notes after the results.", "structure": {"cell": {"a": 3.355, "c": 16.816}, "sites": [["Zr", "1a", 0, 0, 0], ["Zr", "2g", 0, 0, 0.1972], ["Zr", "2g", 0, 0, 0.3982], ["Nb", "1d", 0.5, 0.5, 0.5], ["Pd", "2h", 0.5, 0.5, 0.1061], ["Pd", "2h", 0.5, 0.5, 0.2952]], "relaxed_in": "r²SCAN", "starting_structure": "a calculated one from the Alexandria database"}, "values": {"log_moment_slope_with_log_volume": null, "hydrostatic_bulk_modulus_GPa": 135}, "ground_state": {"method": "r²SCAN", "program": "dft", "energy_above_hull_meV_per_atom": 89, "magnetic_order": "ferromagnetic", "kind_of_order_is_decided_in_this_method": false}, "notes_on_the_results": {"notes": ["With 2% less and more volume (steps of 0.02 in ln V), and the shape and atoms relaxed, in the same magnetic order, the pressure changes by +2.86 and −2.53 GPa, which is a bulk modulus of 135 GPa. Each 1% of volume changes a by 0.29% and c by 0.41%.", "The moments are too weak for a slope, at 0.044 μB per atom. From the squeezed cell to the stretched one, the integral of the spin density's size is 0.037, 0.044 and 0.062 μB per atom.", "The remaining notes are on the crystal's structure and ground state.", "The magnetic order is undecided, since the lowest states are too close to rank with confidence. DFT often gives a metal weak moments that the real one lacks, so this one's may not be real."]}, "run_times": {"this_property": ["r²SCAN relaxation in a fixed cell, 7 runs (10 atoms, 484 k-points, spin-polarised): from 26 s (3 steps) to 74 s (4 steps) on 16 vCPUs, summing to 6.8 min."]}}